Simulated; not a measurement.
{"material": "amorphous SiO₂/largely crystalline HfO₂ with an oxide layer of 75% Sc and 25% Mo", "family": "dipole layers between amorphous silica and largely crystalline hafnia", "design": {"dopant": "Sc", "codopant": "Mo", "share": 25}, "added_cations_1e14_per_cm2": {"Mo": 1.81, "Sc": 5.44}, "method": "Learned potentials made this structure. NEP89 quenched the two films, and PET-MAD relaxed them, and then, with every mass set to 25 u, melted the middle of the stack at 5000 K, held it at 3200 K for 4.5 ps, cooled it to 1400 K in 9 ps and then to 100 K, and relaxed it. r²SCAN at 500 eV (PAW, Γ point, dipole correction) then relaxed it for up to 12 steps, towards 0.12 eV/Å. Atoms tagged 0 stayed where the potentials put them, and those tagged 2 moved as one body. The undoped stacks' and crystalline oxides' values were calculated beforehand in the DFT code, with the same PAW files. A threshold shift is the vacuum step of a blank, which is the same stack with a layer of HfO₂, less this stack's.", "check_against_measurements": "This method missed its check: for six elements, differences between mean shifts were 0.32 V off, where 0.25 was allowed and predicting no change gives 0.44. That supports a large change's direction, and not its size. The other quantities are unchecked. No measured shift was compared for Mo. Measured with Sc alone, in other stacks: −0.05 V for a whole film of its oxide, with fixed charge taken out (Adachi et al., ECS Transactions 11(4), 157, 2007).", "limits": "There is no silicon channel, gate metal or fixed charge, and the layer was put at the interface by hand. The potentials have no explicit long-range electrostatics. PET-MAD's energies favour large dipoles more than r²SCAN's do, so it probably exaggerates differences between layers. The slab's free faces can set its gap. The melt's height is fixed by an assumed volume for each oxide, which the added thickness mostly repeats.", "note": "This is one small glass. Its step scatters from glass to glass by 0.6 to 1.2 V, depending on the layer, so only the mean of many is a prediction. A state's shares are as the DFT code divides it among the atoms, and another division would give other shares.", "zero_of_the_shifts": "The blank only adds HfO₂ to HfO₂, which should shift nothing, yet its vacuum step lies 0.26 ± 0.05 V from that of the stack with no layer, for an unknown cause. So the zero of these shifts is unsure by about that much, and those from the blank were mostly more negative than the measured ones. This layer's mean shift is negative from the blank and positive from the stack with no layer, so the calculation doesn't show which way it moves a threshold.", "threshold_shift_of_all_cells_V": {"mean": -0.052, "standard_error": 0.078, "cells": 125, "mean_from_the_stack_with_no_layer": 0.204}, "r2SCAN": {"vacuum_step_hafnia_less_silica_eV": -0.86, "slab_gap_eV": 2.386, "highest_filled_state_shares": {"O": 0.96, "Si": 0.0, "Hf": 0.04, "Mo": 0.0, "Sc": 0.0}, "lowest_empty_state_shares": {"O": 0.35, "Si": 0.0, "Hf": 0.02, "Mo": 0.59, "Sc": 0.04}, "threshold_shift_V": -0.728, "largest_force_left_eV_per_angstrom": 0.088, "dopants": {"Mo": {"effective_coordination_number": 4.17, "oxygen_bond_angstrom": 1.813, "share_of_its_oxygens_on_Si": 0.2, "share_of_its_oxygens_on_Hf": 0.4}, "Sc": {"effective_coordination_number": 4.79, "oxygen_bond_angstrom": 2.066, "share_of_its_oxygens_on_Si": 0.3, "share_of_its_oxygens_on_Hf": 0.65}}, "Si_O_Si_bridges": 44, "oxygens_on_one_Si": 8, "O_O_bonds": 0}, "structure_from_the_learned_potentials": {"cell_angstrom": [10.5, 10.5, 29.0], "elements": "O Si O O Si O O O O O O O Si Si O O Si Si O O Si O O O O O O Si Si O Si Si O Si Si Si O Si O O O Si Si O O O O O Si Si O O Si Si O O O O O O Si O O O O Si O O O O Si O O O O Hf O O Hf O O O O O O O Hf O O O O O O Hf O O O O Hf O O O Hf Hf O O Hf Hf O O O O O O O O Hf O Hf O Hf Hf O Hf O Hf O Hf O Hf Hf O Hf O O Hf O Hf Hf O O Hf O Hf Mo O O O Sc O O O O Mo O O Sc Sc Sc Sc O Sc O O O O O", "tags": "11101010001001110000010010011111101100010101111100010010000101001011001012222211221111222121212211221211112221111112122212222121211121212221121111111111111111111111111", "positions_angstrom": [[2.118, 5.287, 9.921], [2.26, 1.705, 12.683], [10.343, 1.485, 10.548], [10.174, 3.996, 5.13], [7.117, 0.937, 13.107], [6.128, 1.006, 5.608], [5.54, 1.414, 10.04], [4.032, 7.667, 8.231], [0.287, 7.834, 7.446], [8.171, 8.088, 7.795], [5.907, 0.154, 12.294], [9.475, 1.37, 5.521], [5.433, 10.312, 6.502], [2.969, 4.027, 9.328], [9.94, 8.329, 9.738], [8.748, 9.899, 11.247], [9.619, 8.668, 8.196], [2.504, 10.096, 6.764], [2.319, 4.42, 5.508], [2.261, 8.677, 5.962], [0.765, 8.012, 5.901], [6.878, 7.185, 9.825], [1.303, 0.606, 6.391], [10.314, 9.224, 5.291], [0.128, 8.423, 12.404], [5.412, 8.695, 6.185], [7.575, 3.194, 5.432], [2.625, 6.536, 10.848], [4.806, 0.428, 11.109], [4.246, 3.806, 10.33], [7.06, 6.618, 11.339], [8.831, 0.946, 10.793], [10.199, 3.998, 9.738], [4.936, 7.294, 6.927], [4.964, 4.95, 11.217], [0.684, 2.847, 10.354], [6.409, 2.52, 7.734], [6.594, 1.3, 8.795], [6.242, 6.45, 7.374], [1.964, 2.746, 9.352], [8.523, 5.543, 8.354], [9.496, 8.455, 11.292], [10.264, 0.127, 6.175], [8.067, 1.197, 9.396], [8.118, 10.418, 13.969], [3.458, 1.099, 11.767], [6.574, 5.05, 11.093], [6.132, 6.982, 12.655], [9.132, 2.937, 5.838], [0.816, 5.0, 5.762], [6.099, 10.469, 7.985], [2.322, 7.967, 10.195], [6.217, 2.586, 6.109], [9.75, 4.507, 8.228], [2.064, 6.327, 12.351], [9.269, 3.171, 7.442], [0.504, 5.069, 7.36], [4.152, 6.164, 6.051], [0.719, 6.55, 5.198], [4.373, 9.578, 10.289], [3.755, 4.588, 6.281], [9.218, 6.275, 14.89], [2.544, 9.824, 8.356], [3.454, 4.271, 7.845], [1.134, 0.658, 13.108], [7.463, 6.754, 8.367], [4.516, 4.824, 12.788], [8.093, 1.696, 12.022], [3.888, 0.28, 6.361], [4.923, 3.544, 5.783], [3.382, 8.775, 9.268], [9.679, 10.195, 7.638], [1.508, 0.516, 19.88], [2.742, 2.442, 21.85], [0.016, 2.434, 22.045], [4.146, 7.684, 22.34], [2.774, 0.685, 23.801], [8.026, 0.686, 23.801], [8.714, 9.369, 19.639], [3.872, 9.895, 17.964], [0.01, 5.931, 22.049], [8.02, 4.185, 23.816], [4.052, 4.285, 20.193], [1.282, 4.558, 19.968], [1.252, 6.649, 18.448], [3.648, 5.408, 17.895], [9.393, 4.181, 22.34], [2.77, 4.183, 23.811], [0.336, 0.679, 23.86], [10.005, 9.166, 18.152], [2.734, 5.928, 21.853], [8.76, 4.418, 12.633], [7.984, 5.928, 21.855], [10.162, 5.791, 19.527], [7.993, 2.444, 21.855], [0.017, 9.429, 22.041], [1.267, 7.115, 15.759], [3.584, 7.726, 20.141], [1.484, 2.433, 23.432], [8.023, 7.682, 23.806], [9.428, 7.544, 20.229], [5.582, 7.688, 23.87], [7.543, 5.933, 16.571], [10.269, 2.339, 16.826], [3.101, 2.472, 18.314], [4.26, 6.366, 10.792], [4.146, 4.185, 22.34], [6.735, 2.437, 23.437], [5.263, 9.433, 22.048], [1.181, 1.082, 15.936], [9.031, 0.752, 20.173], [3.406, 5.505, 14.87], [6.929, 9.566, 18.911], [4.831, 2.955, 16.5], [6.449, 4.996, 17.89], [0.332, 7.682, 23.865], [10.145, 7.738, 16.831], [5.586, 0.685, 23.863], [9.398, 7.68, 22.337], [5.579, 4.185, 23.869], [5.517, 0.356, 18.494], [4.152, 0.687, 22.336], [2.771, 7.682, 23.808], [6.73, 5.934, 23.44], [5.267, 2.438, 22.047], [1.811, 2.462, 19.816], [5.26, 5.936, 22.054], [2.912, 9.671, 19.68], [2.741, 9.432, 21.852], [2.852, 5.912, 19.692], [10.294, 0.279, 14.542], [1.395, 3.708, 16.482], [1.483, 9.429, 23.432], [4.034, 7.998, 14.002], [7.993, 9.432, 21.853], [4.913, 3.803, 18.381], [0.329, 4.18, 23.866], [9.403, 0.681, 22.335], [6.733, 9.434, 23.434], [9.056, 4.238, 20.179], [8.029, 7.946, 16.617], [1.479, 5.929, 23.436], [7.718, 4.327, 15.333], [8.358, 2.531, 19.464], [4.837, 6.528, 14.01], [2.818, 2.549, 13.976], [9.18, 0.666, 16.256], [10.178, 8.914, 15.105], [0.465, 7.148, 13.865], [4.295, 0.488, 20.229], [0.024, 2.461, 18.794], [6.271, 2.272, 19.045], [9.779, 2.745, 14.737], [9.31, 4.456, 14.211], [8.358, 2.802, 17.464], [8.532, 7.176, 11.722], [2.827, 2.32, 16.162], [2.465, 4.513, 13.326], [7.753, 9.836, 15.95], [2.178, 5.578, 16.56], [5.912, 6.568, 15.407], [6.726, 2.499, 15.993], [1.495, 3.005, 11.843], [9.329, 5.939, 17.687], [0.616, 4.991, 13.991], [6.527, 1.997, 14.138], [6.341, 0.536, 16.624]]}, "structure_after_r2SCAN": {"cell_angstrom": [10.5, 10.5, 29.0], "elements": "O Si O O Si O O O O O O O Si Si O O Si Si O O Si O O O O O O Si Si O Si Si O Si Si Si O Si O O O Si Si O O O O O Si Si O O Si Si O O O O O O Si O O O O Si O O O O Si O O O O Hf O O Hf O O O O O O O Hf O O O O O O Hf O O O O Hf O O O Hf Hf O O Hf Hf O O O O O O O O Hf O Hf O Hf Hf O Hf O Hf O Hf O Hf Hf O Hf O O Hf O Hf Hf O O Hf O Hf Mo O O O Sc O O O O Mo O O Sc Sc Sc Sc O Sc O O O O O", "tags": "11101010001001110000010010011111101100010101111100010010000101001011001012222211221111222121212211221211112221111112122212222121211121212221121111111111111111111111111", "positions_angstrom": [[2.103, 5.284, 9.885], [2.246, 1.682, 12.622], [10.346, 1.461, 10.499], [10.174, 3.996, 5.13], [7.103, 0.93, 13.038], [6.128, 1.006, 5.608], [5.537, 1.414, 10.029], [4.032, 7.667, 8.231], [0.287, 7.834, 7.446], [8.171, 8.088, 7.795], [5.902, 0.118, 12.25], [9.475, 1.37, 5.521], [5.433, 10.312, 6.502], [2.952, 4.017, 9.317], [9.946, 8.309, 9.726], [8.726, 9.891, 11.189], [9.619, 8.668, 8.196], [2.504, 10.096, 6.764], [2.319, 4.42, 5.508], [2.261, 8.677, 5.962], [0.765, 8.012, 5.901], [6.871, 7.187, 9.818], [1.303, 0.606, 6.391], [10.314, 9.224, 5.291], [0.121, 8.454, 12.372], [5.412, 8.695, 6.185], [7.575, 3.194, 5.432], [2.606, 6.526, 10.82], [4.802, 0.411, 11.08], [4.223, 3.798, 10.325], [7.054, 6.616, 11.332], [8.832, 0.937, 10.745], [10.196, 3.996, 9.73], [4.936, 7.294, 6.927], [4.952, 4.946, 11.2], [0.674, 2.828, 10.317], [6.409, 2.52, 7.734], [6.594, 1.3, 8.795], [6.242, 6.45, 7.374], [1.95, 2.736, 9.309], [8.523, 5.543, 8.354], [9.487, 8.458, 11.268], [10.264, 0.127, 6.175], [8.077, 1.196, 9.349], [8.093, 10.417, 13.904], [3.453, 1.084, 11.719], [6.56, 5.053, 11.074], [6.122, 6.992, 12.633], [9.132, 2.937, 5.838], [0.816, 5.0, 5.762], [6.099, 10.469, 7.985], [2.311, 7.961, 10.178], [6.217, 2.586, 6.109], [9.75, 4.507, 8.228], [2.028, 6.297, 12.308], [9.269, 3.171, 7.442], [0.504, 5.069, 7.36], [4.152, 6.164, 6.051], [0.719, 6.55, 5.198], [4.378, 9.558, 10.272], [3.755, 4.588, 6.281], [9.212, 6.25, 14.82], [2.544, 9.824, 8.356], [3.454, 4.271, 7.845], [1.111, 0.638, 13.019], [7.463, 6.754, 8.367], [4.508, 4.824, 12.767], [8.082, 1.688, 11.956], [3.888, 0.28, 6.361], [4.923, 3.544, 5.783], [3.374, 8.768, 9.262], [9.679, 10.195, 7.638], [1.502, 0.478, 19.747], [2.698, 2.402, 21.702], [-0.028, 2.394, 21.896], [4.102, 7.643, 22.192], [2.73, 0.645, 23.653], [7.982, 0.646, 23.653], [8.662, 9.335, 19.505], [3.836, 9.892, 17.793], [-0.034, 5.89, 21.901], [7.976, 4.144, 23.667], [4.019, 4.256, 20.058], [1.241, 4.514, 19.827], [1.202, 6.62, 18.332], [3.605, 5.373, 17.775], [9.349, 4.141, 22.192], [2.726, 4.142, 23.662], [0.291, 0.639, 23.711], [9.975, 9.144, 18.038], [2.689, 5.888, 21.705], [8.8, 4.427, 12.504], [7.939, 5.888, 21.706], [10.109, 5.749, 19.409], [7.949, 2.404, 21.706], [-0.027, 9.388, 21.893], [1.256, 7.103, 15.667], [3.551, 7.689, 19.988], [1.44, 2.393, 23.284], [7.979, 7.641, 23.657], [9.376, 7.506, 20.088], [5.537, 7.648, 23.722], [7.517, 5.925, 16.443], [10.249, 2.303, 16.712], [3.074, 2.426, 18.206], [4.239, 6.356, 10.776], [4.102, 4.145, 22.191], [6.691, 2.396, 23.289], [5.218, 9.393, 21.9], [1.161, 1.035, 15.82], [8.975, 0.713, 20.025], [3.378, 5.493, 14.802], [6.903, 9.549, 18.721], [4.781, 2.935, 16.378], [6.419, 4.959, 17.738], [0.287, 7.642, 23.717], [10.127, 7.698, 16.746], [5.542, 0.645, 23.714], [9.354, 7.639, 22.189], [5.535, 4.144, 23.72], [5.484, 0.341, 18.333], [4.108, 0.646, 22.188], [2.727, 7.641, 23.659], [6.686, 5.894, 23.292], [5.223, 2.397, 21.899], [1.768, 2.424, 19.695], [5.215, 5.896, 21.906], [2.898, 9.632, 19.52], [2.696, 9.392, 21.704], [2.805, 5.874, 19.563], [10.283, 0.213, 14.455], [1.375, 3.66, 16.384], [1.439, 9.389, 23.284], [3.938, 7.977, 13.875], [7.948, 9.392, 21.704], [4.879, 3.784, 18.246], [0.285, 4.14, 23.718], [9.359, 0.641, 22.186], [6.689, 9.393, 23.286], [9.002, 4.194, 20.032], [8.016, 7.921, 16.512], [1.435, 5.888, 23.288], [7.645, 4.352, 15.16], [8.319, 2.491, 19.315], [4.79, 6.536, 13.959], [2.801, 2.526, 13.907], [9.179, 0.628, 16.168], [10.149, 8.865, 15.019], [0.448, 7.118, 13.796], [4.293, 0.422, 20.082], [-0.018, 2.41, 18.679], [6.241, 2.251, 18.889], [9.717, 2.726, 14.632], [9.284, 4.433, 14.108], [8.342, 2.803, 17.306], [8.528, 7.18, 11.705], [2.808, 2.247, 16.085], [2.443, 4.484, 13.284], [7.733, 9.82, 15.88], [2.132, 5.544, 16.461], [5.832, 6.638, 15.375], [6.691, 2.524, 15.867], [1.49, 2.988, 11.79], [9.282, 5.895, 17.579], [0.602, 4.958, 13.95], [6.492, 2.022, 14.014], [6.324, 0.555, 16.484]]}, "run_times": ["melt and quench of 2 cells with the learned potential PET-MAD, 64 runs (167 atoms): 2,486 to 5,265 s each on 4 vCPUs (AMD EPYC, Intel Xeon).", "r²SCAN relaxation, 127 runs (167 atoms): 100 to 968 s each on 16 vCPUs (AMD EPYC, Intel Xeon).", "HSE06 single point, 4 runs (167 atoms): 435 to 449 s each on 16 vCPUs (AMD EPYC)."]}